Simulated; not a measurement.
{"formula": "BaLa2O4", "space_group": "Fd-3m", "property": "band gap", "method": {"name": "HSE06, without phonons or spin–orbit coupling, but for the values that name the coupling", "program": "dft"}, "caution": "The crystal's structure or ground state is in some doubt; see the notes after the results.", "structure": {"origin_choice": 2, "cell": {"a": 10.492}, "sites": [["Ba", "8a", 0.125, 0.125, 0.125], ["La", "16d", 0.5, 0.5, 0.5], ["O", "32e", 0.2679, 0.2679, 0.2679]], "relaxed_in": "r²SCAN", "starting_structure": "a calculated one from the Materials Project"}, "values": {"band_gap_eV": 4.84, "gap_type": "direct", "valence_top_at": "Γ", "conduction_bottom_at": "Γ", "least_direct_gap_eV": 4.84, "band_gap_with_spin_orbit_eV": 4.81}, "ground_state": {"method": "r²SCAN", "program": "dft", "energy_above_hull_meV_per_atom": 22, "band_gap_eV": 3.95, "magnetic_order": "none"}, "notes_on_the_results": {"notes": ["The gap with spin–orbit coupling is HSE06's, less the 0.03 eV that the coupling takes from the gap in r²SCAN on this structure.", "The remaining notes are on the crystal's structure and ground state.", "The crystal lies 22 meV per atom above another structure of this formula, one from the Materials Project in space group Pnma."], "on_the_method": {"known_error": "In our tests on crystals other than halides to which it gave 4 to 6 eV, HSE06 missed 14 measured band gaps by 0.4 eV on average, nearly always too narrow, and 28 edges of absorption by as much, either way."}}, "run_times": {"this_property": ["HSE06 single point with band energies (14 atoms, 16 k-points, bands at 1 k-point): 14 s on 16 vCPUs (AMD EPYC).", "r²SCAN+SOC single point with band energies (14 atoms, 3×3×3 k-mesh, with a search for the band edges over many further k-points): 8 s on 16 vCPUs (AMD EPYC).", "Together these used 5.9 vCPU-minutes.", "Of these, the runs added for a study of the band edges with spin–orbit coupling (methods run: r²SCAN+SOC) used 2.1 vCPU-minutes.", "A calculation may also rest on runs that weren't added for it."]}}